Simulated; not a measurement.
{"formula": "Ca2SBr2", "space_group": "R-3m", "property": "effective masses", "method": {"name": "r²SCAN+rVV10 without spin–orbit coupling or phonons, as the bare bands' conductivity masses, averaged over each edge's carriers at 300 K", "program": "The DFT code and BoltzTraP2 26.3.1", "known_error": "In our tests against HSE06 with spin–orbit coupling, r²SCAN's mean masses were 8% off for the electrons of 12 semiconductors and 13% off for the holes of nine, which were mostly too light."}, "notes": ["A carrier's mass is the harmonic mean over directions.", "The distance to the next band is the least at one k-point, among the states within 0.1 eV of the edge.", "Values are capped at 50 mₑ. A heavier mass is only rough, and the interpolation's noise can make it far too light.", "Coordinates of k are in the reciprocal axes of the conventional cell.", "The remaining notes are on the crystal's structure and ground state.", "The gap in r²SCAN+rVV10 is typically 20 to 30% too narrow, by our tests."], "values": {"electron_mass_mₑ": 0.87, "electron_masses_by_direction_mₑ": {"in the ab plane": 0.58, "along c": "over 50"}, "electron_density_of_states_mass_mₑ": 4.0, "effective_density_of_conduction_states_at_300_K_per_cm3": 2e+20, "conduction_bottom_at": "zone-boundary point k = (0, 0.5, 1)", "distance_to_the_next_conduction_band_eV": 1.61, "hole_mass_mₑ": 1.2, "hole_masses_by_direction_mₑ": {"in the ab plane": 2.1, "along c": 0.64}, "hole_density_of_states_mass_mₑ": 1.4, "effective_density_of_valence_states_at_300_K_per_cm3": 4.3e+19, "valence_top_at": "Γ", "distance_to_the_next_valence_band_eV": 0.03}, "structure": {"cell": {"a": 4.105, "c": 28.835}, "sites": [["Ca", "6c", 0, 0, 0.3895], ["S", "3a", 0, 0, 0], ["Br", "6c", 0, 0, 0.2213]], "relaxed_in": "r²SCAN+rVV10", "starting_structure": "a calculated one from the Alexandria database"}, "ground_state": {"method": "r²SCAN+rVV10", "program": "dft", "energy_above_hull_meV_per_atom": 9, "magnetic_order": "none"}, "notes_on_the_results": {"notes": ["Electrons, whose edge lies at the zone-boundary point k = (0, 0.5, 1): 0.58 mₑ in the ab plane and 520 along c, with a harmonic mean of 0.87. Their density-of-states mass, with all bands and valleys, is 4.04 mₑ. At the edge's own wavevector, the next band lies 1.94 eV higher. Among the states within 0.1 eV of the edge, that vertical distance falls to about 1.61 eV."]}, "run_times": {"this_property": ["r²SCAN+rVV10 single point with band energies, 3 runs (5 atoms, 100 k-points): from 5 s (bands at 49 k-points) to 10 s (bands at 204 k-points) on 4 vCPUs, summing to 22 s.", "r²SCAN+rVV10 single point with band energies, 3 runs (5 atoms, 100 k-points): from 8 s (bands at 320 k-points) to 17 s (bands at 251 k-points) on 16 vCPUs (Intel Xeon), summing to 35 s.", "BoltzTraP2, band interpolation and Boltzmann transport (5 atoms, 4 bands, 473 irreducible k-points): 21 s on 4 vCPUs (AMD EPYC).", "Together these used 12 vCPU-minutes."]}}